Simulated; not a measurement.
{"formula": "K2TlUBr8", "space_group": "P2/m", "property": "magnetic ground state among collinear orders", "method": {"name": "r²SCAN+U (U = 1 eV on uranium)", "program": "dft", "known_error": "On oxides and halides of Ce and uranium we have tested it on only two measured magnets, which are too few to give its error."}, "notes": ["The moments are spins alone, and a site's is that within a sphere whose radius is about 0.4 of its atom's shortest bond.", "A label such as Br1 counts that element's sites, in the structure's order.", "The values with spin–orbit coupling rest on a further run, with no atom moved and the spins started along c. All the others leave it out. A small change in an actinide's spin doesn't show that the coupling matters little.", "The moments on uranium are the spins alone, without the orbital moment, which opposes the spin and is usually as large or larger. The real moments on uranium, and their order, may be quite different, or they may vanish.", "In our tests on UO₂, CeO₂ and CeF₃, the gap in r²SCAN+U was about 1 to 3 eV too narrow (against the measured gaps in Chen and Kaltsoyannis, J. Phys. Chem. C 126, 11426, 2022; Lukens et al., Chemical Science, 2023; and Itoh et al., Journal of Luminescence, 2009)."], "caution": "Some of these results are doubtful; see the notes after them.", "values": {"magnetic_order": "antiferromagnetic", "kind_of_order_is_decided_in_this_method": true, "net_moment_μB_per_formula_unit": 0.0, "site_moments_μB": {"Tl": [0.19, -0.19], "U": [1.94, -1.94], "Br1": [0.21, -0.21], "Br2": [0.03, -0.03], "Br3": [0.03, -0.03]}, "with_spin_orbit": {"sizes_of_spin_moments_μB": {"Tl": 0.19, "U": 1.81, "Br": {"from": 0.03, "to": 0.21}}}, "without_it_on_the_same_k_points": {"sizes_of_spin_moments_μB": {"Tl": 0.19, "U": 1.94, "Br": {"from": 0.03, "to": 0.21}}}, "list_of_orders": [{"order": "the ground state's order (spins opposed in all of the U–U pairs at 7.05 Å, none at 7.14 Å and none at 9.39 Å)", "energy_meV_per_magnetic_atom": -10.0}, {"order": "spins opposed in none of the U–U pairs at 7.05 Å, all at 7.14 Å and none at 9.39 Å", "energy_meV_per_magnetic_atom": -9.6}, {"order": "spins opposed in all of the U–U pairs at 7.05 Å, all at 7.14 Å and none at 9.39 Å", "energy_meV_per_magnetic_atom": -0.9}, {"order": "parallel spins", "energy_meV_per_magnetic_atom": 0}]}, "structure": {"cell": {"a": 7.128, "b": 9.417, "c": 7.043, "beta": 93.85}, "sites": [["K", "2i", 0, 0.2515, 0], ["Tl", "1g", 0.5, 0, 0.5], ["U", "1h", 0.5, 0.5, 0.5], ["Br", "2m", 0.2691, 0, 0.1636], ["Br", "2n", 0.2828, 0.5, 0.16], ["Br", "4o", 0.2746, 0.2798, 0.6313]], "relaxed_in": "r²SCAN+U (U = 1 eV on uranium)", "starting_structure": "a calculated one from the Alexandria database"}, "ground_state": {"method": "r²SCAN+U", "program": "dft", "energy_above_hull_meV_per_atom": 89}, "notes_on_the_results": {"notes": ["By their coarse meshes of k-points, the list's energies can be several meV off.", "The crystal's relaxation moved far from the starting structure.", "Spins are opposed in all of the U–U pairs at 7.04 Å and in none at 7.13 Å. The spins form alternating (001) layers, 7.0 Å apart. With its spins parallel, the net moment is 1.00 μB per formula unit, which counts the spin outside the spheres too.", "This is the lowest state found from 13 collinear starts. The list's distances and energies, per U, are from rougher runs with fewer k-points, on the structure relaxed from parallel spins. With the two compared states relaxed and with the full k-points, this state lies 11.5 meV per U below parallel spins. The list leaves out further states, from +66 up.", "The electrons with a U may settle in several states, and this is the lowest that a search found in this cell.", "The ground state's band edges with spin–orbit coupling were looked for only at likely k-points, since a full search ended in a higher state. So its gap with that may be too wide."]}}